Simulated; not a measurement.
{"formula": "LaMnC2", "space_group": "Amm2", "property": "magnetic ground state among collinear orders", "method": {"name": "r²SCAN", "program": "dft", "known_error": "On metals of V to Ni other than oxides and halides in our tests, it told rightly whether a magnet has a net moment or is an antiferromagnet in 82 of 96, made strong magnets' net moments 14% too large on average, and gave moments to 13 of 22 that have no magnetic order. Its competing phases and elements may have used any of our builds. Put on one zero, their energies agreed within 0.13 meV per atom in nine of ten, but about one magnetic run in fifty ended in another state."}, "notes": ["The moments are spins alone, and a site's is that within a sphere whose radius is about 0.4 of its atom's shortest bond.", "The polarisation is averaged over about 0.1 eV.", "Moments that are too large can reverse the polarisation's sign, as they do in iron.", "In our tests r²SCAN made most magnetic metals' net moments too large, a few by over half. A weak moment can be several times too large, and even a large one may not be real."], "caution": "Some of these results are doubtful; see the notes after them.", "values": {"magnetic_order": "ferromagnetic", "kind_of_order_is_decided_in_this_method": true, "net_moment_μB_per_formula_unit": 2.33, "magnetisation_T": 0.46, "site_moments_μB": {"La": -0.12, "Mn": 2.67, "C": -0.07}, "spin_polarisation_at_fermi_level_percent": 19, "list_of_orders": [{"order": "parallel spins", "energy_meV_per_magnetic_atom": 0}, {"order": "spins opposed in half of the Mn–Mn pairs at 3.90 Å, none at 4.01 Å and none at 4.70 Å", "energy_meV_per_magnetic_atom": 37}, {"order": "spins opposed in all of the Mn–Mn pairs at 3.90 Å, none at 4.01 Å and none at 4.70 Å", "energy_meV_per_magnetic_atom": 60}, {"order": "spins opposed in none of the Mn–Mn pairs at 3.90 Å, all at 4.01 Å and none at 4.70 Å", "energy_meV_per_magnetic_atom": 96}]}, "structure": {"cell": {"a": 4.009, "b": 4.7, "c": 6.217}, "sites": [["La", "2a", 0, 0, 0], ["Mn", "2b", 0.5, 0, 0.4052], ["C", "4e", 0.5, 0.1495, 0.7148]], "relaxed_in": "r²SCAN", "starting_structure": "a calculated one from the Alexandria database"}, "ground_state": {"method": "r²SCAN", "program": "dft", "energy_above_hull_meV_per_atom": 4}, "notes_on_the_results": {"notes": ["By their coarse meshes of k-points, the list's energies can be several meV off.", "This is the lowest state found from 14 collinear starts. The list's distances and energies, per Mn, are from rougher runs with fewer k-points, on the structure relaxed from parallel spins. With the two compared states relaxed and with the full k-points, the best other state of short period (spins opposed in all of the pairs at 3.90 Å, none at 4.01 Å and none at 4.70 Å) lies 55 meV per Mn higher. An order that turns over less often, as with two layers up and two down, or unevenly, as with one spin in four, lies closer to parallel spins, at +29 meV per Mn with the full k-points, but isn't counted as the best other state. The list leaves out further states, from +153 up."]}}